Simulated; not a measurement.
{"subject": "Segregation of S in place of Si to the coincidence interface of tetragonal WSi2(110) with Si-terminated 3C-SiC(111)", "series": ["Guests in place of Si at the coincidence interface of tetragonal WSi2(110) with Si-terminated 3C-SiC(111), in which the guest changes", "S in place of Si at the interfaces of WSi2 (C11b), in which the other material or the faces that meet changes"], "method": "Plane-wave PAW r²SCAN, at a cutoff of 390 eV, with no spin–orbit coupling, zero-point energy or entropy. The periodic cell has 144 sites and one guest for every 0.71 nm² of the interface, 9.0 Å from its images. Its size is fixed, and its second interface, whose atoms are held, is 13.6 Å away across the WSi2. The learned potential PET-MAD proposed forms at the interface from 63 starts. r²SCAN relaxed 7 of those forms, mostly the likeliest to be lowest. The perfect crystal, in a cell of 81 sites, was searched likewise. Throughout, the perfect crystal included, the guest replaces one Si atom. It may prefer another sort of site, which isn't compared here. A guest beside a vacancy wasn't tried, and a large one may lie lower there. Nor was it tried on the sites of the SiC or inside that, where it may lie lower. Relaxations ran to 0.015 eV/Å, looser than the program's default, on 6 k-points with a Gaussian smearing of 0.25 eV. Each energy is a single point on 35 k-points, at a smearing of 0.15 eV, with a search for lower electronic states, extrapolated to no smearing. In those the program solves a few k-points and interpolates to the rest, which isn't its default, and the search's trials take a coarser mesh. The other cells' meshes are about as dense. The other methods are such single points on r²SCAN's lowest structures, scaled to their own volume of WSi2: PBEsol (390 eV, lengths × 0.9988) and RPBE (390 eV, lengths × 1.011). Neighbours are an element's atoms up to 1.25 times as far as its nearest. A segregation energy is a form's energy less that of the guest's lowest form in the perfect crystal, so a negative one means that the interface binds it. The perfect crystal's lowest form was also relaxed in r²SCAN in a cell of 432 sites. That changes its lowest energy by -0.09 eV in r²SCAN, +0.00 eV in PBEsol and +0.02 eV in RPBE, and the segregation energies count from there. Whether the guest would dissolve or precipitate isn't tested.", "known_errors": "In our tests on 6 cases at interfaces, twice the area moved the lowest segregation energy by 0.04 eV on average (8% of the mean size, and at most 0.11 eV), and the change in the work of separation by 0.07 eV on average (8% of the mean size, and at most 0.18 eV). Harder searches on other potentials found a form over 0.05 eV lower, in the bulk or at the interface, in none of 20 random cases, and on the faces in 4 of 20. None of those tests had a compound wire or SiO2. In MoSi2 and WSi2 a defect's energy can converge slowly with the cell's size. So a weak binding's sign may differ at a lower coverage. ", "lab_check": "Too few measurements could be compared to pass or fail our segregation energies at interfaces. Against the only one, a loosely measured enthalpy at Al's interface with Al₂O₃, r²SCAN bound the guest too weakly, by 57% of the measured size.", "clean_interface": {"method": "r²SCAN", "surface_cells_of_wire_and_partner": [4, 9], "angle_between_their_shortest_lattice_vectors_deg": 0.2, "wire_strain_percent": 0, "partner_principal_strains_percent": [-1.7, -2.5], "wire_thickness_A": 13.6, "partner_thickness_A": 10.5, "wire_atoms_in_a_full_layer": 12, "wire_atoms_added_at_the_interface": 0, "wires_outer_layers": [{"atoms": 12, "spacing_from_the_partners_first_layer_A": 2.44}], "pairs_across_the_interface": {"Si-C": {"shortest_A": 3.12}, "Si-Si": {"shortest_A": 2.34, "within_2.66_A": {"pairs_per_nm2": 2.8, "mean_A": 2.35}}, "W-C": {"shortest_A": 3.35}, "W-Si": {"shortest_A": 2.52, "within_3.28_A": {"pairs_per_nm2": 9.9, "mean_A": 2.79}}}, "work_of_separation_J_m2": 3.45, "work_of_parting_one_layer_within_the_wire_J_m2": 3.96, "found_by": "learned potentials' searches over translations and the number of the wire's formula units, with the lowest forms relaxed in r²SCAN. The orientation and termination were chosen, and the interface was kept sharp."}, "in_the_perfect_crystal": [{"form": "in place of Si", "r²SCAN": {"site_without_the_guest": {"neighbours": "9 Si at a mean 2.88 Å and 5 W at a mean 2.61 Å", "Voronoi_volume_A3": 13.4}, "guest_to_neighbours_A": {"W": [2.57, 2.57, 2.57, 2.57, 2.61], "Si": [2.63, 2.7, 2.7, 2.7, 2.7, 3.22, 3.22, 3.22, 3.22]}, "guest_Voronoi_volume_A3": 13.7, "largest_move_of_the_host_A": 0.08, "guest_Bader_charge_e": -0.9}}], "at_the_interface": [{"form": "in place of Si, 1.0 Å from the plane (the roomiest site)", "such_places_per_nm2": 1.41, "r²SCAN": {"site_without_the_guest": {"neighbours": "5 Si at a mean 2.61 Å and 4 W at a mean 2.68 Å", "Voronoi_volume_A3": 14.8}, "guest_to_neighbours_A": {"Si": [2.2, 2.74], "W": [2.59, 2.59, 2.6, 3.23]}, "guest_Voronoi_volume_A3": 15.6, "largest_move_of_the_host_A": 0.14, "guest_Bader_charge_e": -1.12, "segregation_energy_eV": -2.7}}, {"form": "in place of Si, 1.0 Å from the plane", "such_places_per_nm2": 1.41, "r²SCAN": {"site_without_the_guest": {"neighbours": "5 Si at a mean 2.60 Å and 4 W at a mean 2.66 Å", "Voronoi_volume_A3": 14.5}, "guest_to_neighbours_A": {"Si": [2.18], "W": [2.55, 2.55, 2.55, 3.15]}, "guest_Voronoi_volume_A3": 15.1, "largest_move_of_the_host_A": 0.13, "guest_Bader_charge_e": -1.14, "segregation_energy_eV": -2.45}}, {"form": "in place of Si, 1.2 Å from the plane", "such_places_per_nm2": 2.82, "r²SCAN": {"site_without_the_guest": {"neighbours": "8 Si at a mean 2.82 Å, 4 W at a mean 2.62 Å and 1 C at a mean 3.15 Å", "Voronoi_volume_A3": 14.3}, "guest_to_neighbours_A": {"W": [2.5, 2.54, 2.59, 2.59], "Si": [2.61, 2.64, 2.69, 2.75, 2.97, 2.99, 3.15, 3.18], "C": [3.19]}, "guest_Voronoi_volume_A3": 14.6, "largest_move_of_the_host_A": 0.1, "guest_Bader_charge_e": -0.89, "segregation_energy_eV": -1.93}}, {"form": "in place of Si, 1.2 Å from the plane", "such_places_per_nm2": 2.82, "r²SCAN": {"site_without_the_guest": {"neighbours": "7 Si at a mean 2.77 Å, 4 W at a mean 2.62 Å and 3 C at a mean 3.60 Å", "Voronoi_volume_A3": 14.4}, "guest_to_neighbours_A": {"W": [2.51, 2.53, 2.58, 2.6], "Si": [2.64, 2.65, 2.7, 2.76, 2.96, 2.96, 3.16, 3.19], "C": [3.28, 3.84, 3.85]}, "guest_Voronoi_volume_A3": 14.7, "largest_move_of_the_host_A": 0.12, "guest_Bader_charge_e": -0.9, "segregation_energy_eV": -1.91}}, {"form": "in place of Si, 1.2 Å from the plane", "such_places_per_nm2": 1.41, "r²SCAN": {"site_without_the_guest": {"neighbours": "4 W at a mean 2.62 Å, 8 Si at a mean 2.83 Å and 3 C at a mean 3.60 Å", "Voronoi_volume_A3": 14.5}, "guest_to_neighbours_A": {"W": [2.48, 2.52, 2.52, 2.63], "Si": [2.66, 2.67, 2.7, 2.7, 2.99, 2.99, 3.16, 3.16], "C": [3.28, 3.91, 3.91]}, "guest_Voronoi_volume_A3": 14.6, "largest_move_of_the_host_A": 0.12, "guest_Bader_charge_e": -0.89, "segregation_energy_eV": -1.84}}, {"form": "in place of Si, 1.2 Å from the plane", "such_places_per_nm2": 1.41, "r²SCAN": {"site_without_the_guest": {"neighbours": "8 Si at a mean 2.83 Å, 4 W at a mean 2.61 Å and 1 C at a mean 3.12 Å", "Voronoi_volume_A3": 14.3}, "guest_to_neighbours_A": {"W": [2.46, 2.53, 2.53, 2.68], "Si": [2.62, 2.71, 2.72, 2.72, 2.96, 2.96, 3.17, 3.17], "C": [3.19, 3.97, 3.97]}, "guest_Voronoi_volume_A3": 14.6, "largest_move_of_the_host_A": 0.12, "guest_Bader_charge_e": -0.89, "segregation_energy_eV": -1.84}}, {"form": "in place of Si, 3.5 Å from the plane (the tightest site)", "such_places_per_nm2": 1.41, "r²SCAN": {"site_without_the_guest": {"neighbours": "5 W at a mean 2.59 Å and 9 Si at a mean 2.88 Å", "Voronoi_volume_A3": 13.2}, "guest_to_neighbours_A": {"W": [2.4, 2.53, 2.57, 2.57, 2.62], "Si": [2.66, 2.68, 2.7, 2.7, 2.79, 3.21, 3.21, 3.23, 3.23]}, "guest_Voronoi_volume_A3": 13.5, "largest_move_of_the_host_A": 0.12, "guest_Bader_charge_e": -0.94, "segregation_energy_eV": -1.36}}], "lowest_form": {"segregation_energy_eV": {"r²SCAN": -2.7, "PBEsol": -2.34, "RPBE": -2.4}, "agreement": "The methods agree on the sign. In r²SCAN, PBEsol and RPBE the interface binds the guest. They span 0.36 eV, or 13% of the largest."}, "cohesion": {"method": "The cell is parted between its two materials by 13 Å of vacuum, with a dipole correction, and relaxed. The change in the work of separation is the guest's energy on the faces less that in its lowest form at the interface (Rice and Wang's measure), so a positive one strengthens it and a negative one embrittles it. This is ideal brittle parting, with no plasticity, and it matters only as far as the guest gathers there. r²SCAN relaxed 3 forms on the faces, all but one from the potential. The two materials stay joined at the cell's second interface.", "lab_check": "This sort missed its lab check, of the sign of a guest's effect on adhesion. With the guest in the lowest form that counted on either face, r²SCAN (in some cases r²SCAN+rVV10) had the right sign in 12 of 13 cases where it lowers a measured adhesion, and in 6 of 11 where it raises one (3 of 11 before we found values on oxides' faces unsound, and stopped counting them). With the guest kept on the wire's face those were 9 of 13 and 9 of 11. Most of the measurements are loose, and a bare face can be far more reactive than a real one.", "doubts": ["Some of these results are doubtful; see the notes after them."], "with_the_guest_on_the_face_of_the_wire": {"form": "1.2 Å beyond the outermost plane of the face of WSi2, with one Si site left empty 1.7 Å away", "r²SCAN": {"site_without_the_guest": {"neighbours": "4 Si at a mean 2.62 Å and 4 W at a mean 2.62 Å"}, "guest_off_that_site_A": 1.66, "guest_to_neighbours_A": {"Si": [2.11], "W": [2.55, 2.57]}, "largest_move_of_the_host_A": 0.28, "guest_Bader_charge_e": -1.21, "change_in_work_function_eV": 0.21, "segregation_energy_eV": -3.12}, "change_in_work_of_separation_eV_per_guest": {"r²SCAN": -0.42, "PBEsol": -0.14, "RPBE": -0.58}, "at_this_coverage": {"r²SCAN": {"J_m2": -0.09, "percent_of_the_clean_work": -2.8}}, "agreement": "The methods agree on the sign. In r²SCAN, PBEsol and RPBE it lowers the work of this parting, which isn't the easiest. They span 0.44 eV, or 76% of the largest."}, "with_the_guest_on_the_face_of_the_other_material": {"form": "1.7 Å beyond the outermost plane of the face of SiC, with one Si site left empty on the other face", "r²SCAN": {"site_without_the_guest": {"neighbours": "4 Si at a mean 2.62 Å and 4 W at a mean 2.62 Å"}, "guest_to_neighbours_A": {"Si": [2.37, 2.39, 2.39], "C": [2.97, 2.98, 2.98]}, "largest_move_of_the_host_A": 0.17, "guest_Bader_charge_e": -1.21, "change_in_work_function_eV": -1.16, "segregation_energy_eV": -3.6}, "change_in_work_of_separation_eV_per_guest": {"r²SCAN": -0.91, "PBEsol": -0.91, "RPBE": -1.29}, "at_this_coverage": {"r²SCAN": {"J_m2": -0.21, "percent_of_the_clean_work": -6.0}}, "agreement": "The methods agree on the sign. In r²SCAN, PBEsol and RPBE it lowers the work of separation of the interface. They span 0.38 eV, or 29% of the largest."}, "notes_on_the_results": {"doubts": ["In r²SCAN, PBEsol and RPBE, on the faces, the cell without the guest is magnetic, and the guest can change its moments."]}}, "structure": {"about": "The lowest form at the interface, relaxed in r²SCAN, in Å, from the guest outwards. The interface is normal to z.", "cell": [[9.029, 0.0, 0.0], [4.459, 7.851, 0.0], [-0.456, -0.265, 24.148]], "atoms": "S 0.00 0.00 0.00; Si -0.01 -0.01 2.20; W 0.00 2.54 -0.55; W 2.21 -1.25 -0.54; W -2.19 -1.28 -0.56; Si 2.29 1.33 -0.69; Si -2.35 1.36 -0.60; Si 0.03 -2.71 -0.60; Si -1.11 -0.64 -2.84; C -1.51 -0.88 2.69; C -0.01 1.74 2.70; C 1.50 -0.87 2.70; W 1.16 0.68 -2.93; Si 1.40 2.61 1.87; Si 2.96 -0.08 1.87; Si -2.98 -0.06 1.88; Si -1.52 -2.56 1.88; Si -1.43 2.63 1.90; Si 1.58 -2.55 1.90; Si -1.10 1.94 -2.79; Si 1.14 -1.92 -2.79; C 2.97 1.73 2.44; C -3.00 1.74 2.46; C 0.03 -3.47 2.46; Si 1.10 3.27 -2.80; Si 3.39 -0.66 -2.80; W -3.37 0.64 -2.87; W -1.11 -3.25 -2.87; Si 2.26 3.91 -0.55; Si 4.52 0.03 -0.55; Si -3.34 -1.94 -2.74; Si 3.37 1.96 -2.90; Si -1.51 -0.88 4.54; Si -0.01 1.75 4.55; Si 1.52 -0.88 4.55; Si 0.02 0.01 -5.12; Si -4.47 -2.60 -0.38; W 4.50 2.62 -0.77; C -4.52 -0.87 2.56; C -2.98 -3.50 2.56; C 1.52 0.88 5.12; C -1.52 0.88 5.13; C 0.01 -1.76 5.13; Si 4.50 2.62 1.77; Si -4.49 -2.62 1.97; Si 2.99 1.74 4.37; Si -3.01 1.75 4.40; Si 0.03 -3.48 4.40; W -2.24 -1.30 -5.10; Si -2.26 1.31 -5.10; Si 0.03 -2.61 -5.10; Si 2.25 1.31 -5.11; W -0.01 2.63 -5.10; W 2.28 -1.31 -5.10; C -3.02 -1.76 5.11; C -0.03 3.50 5.14; C 3.03 -1.76 5.14; Si -4.51 -0.87 4.45; Si -2.99 -3.50 4.45; C 2.99 3.48 5.04; C 4.50 0.88 5.04; Si 2.24 3.94 -5.10; Si 4.53 0.00 -5.10; W -5.60 -3.26 -2.78; Si 5.65 3.29 -2.86; Si 1.51 0.88 6.99; Si -1.52 0.88 7.00; Si 0.01 -1.75 7.00; Si -4.49 -2.61 -5.06; W 4.51 2.63 -5.12; C -5.99 -3.49 2.60; Si -1.12 -0.65 -7.36; W 1.13 0.66 -7.37; C 0.01 0.01 7.61; Si -1.13 1.97 -7.37; Si 1.16 -1.95 -7.37; Si -3.02 -1.76 6.98; Si 6.74 3.92 -0.55; Si -0.04 3.50 7.03; Si 3.02 -1.76 7.03; W -3.39 0.66 -7.36; W -1.10 -3.27 -7.36; Si 1.11 3.27 -7.37; Si 3.39 -0.65 -7.37; C -3.03 0.00 7.57; C -1.50 -2.63 7.57; C 1.48 2.62 7.61; C 3.01 -0.01 7.61; Si -5.99 -3.49 4.48; C -1.53 2.60 7.69; C 1.51 -2.62 7.68; Si 2.99 3.48 6.94; Si 4.50 0.88 6.94; Si -3.35 -1.95 -7.37; Si 3.38 1.97 -7.38; C 5.99 3.49 5.08; C 4.49 2.61 7.60; C -4.49 -2.62 7.69; Si 6.77 3.94 -5.08; Si 0.03 0.02 9.49; Si 0.02 0.01 -9.70; W -5.61 -3.27 -7.33; Si 5.62 3.27 -7.37; Si 6.00 3.49 7.00; Si -3.02 0.00 9.44; Si -1.49 -2.62 9.44; W -2.24 -1.30 -9.58; W -0.01 2.62 -9.59; W 2.27 -1.31 -9.59; Si 1.50 2.63 9.49; Si 3.03 0.00 9.49; Si -2.27 1.28 -9.65; Si 0.00 -2.61 -9.65; Si 2.24 1.30 -9.70; Si -1.54 2.61 9.61; Si 1.51 -2.63 9.61; C -1.49 -0.87 9.98; C 0.03 1.73 10.24; C 1.52 -0.84 10.24; C 2.98 1.73 10.05; Si 2.25 3.92 -9.67; Si 4.52 0.02 -9.67; C -3.08 1.68 10.18; C -0.05 -3.51 10.18; Si 4.48 2.61 9.49; Si -4.48 -2.61 -9.58; Si -4.49 -2.62 9.60; W 4.50 2.62 -9.61; C -4.48 -0.83 10.18; C -2.93 -3.49 10.18; W 1.13 0.66 -11.87; Si -1.55 -0.91 11.86; Si -1.17 1.96 -11.84; Si 1.13 -1.98 -11.84; C -6.01 -3.50 10.19; Si 6.75 3.93 -9.58; W -3.38 0.64 -11.90; W -1.11 -3.26 -11.90; Si 2.94 1.71 11.93; Si -3.34 -1.95 -11.80; Si 1.07 3.27 -11.94; Si 3.38 -0.69 -11.94; W -5.61 -3.27 -11.73; Si 5.63 3.28 -11.84"}, "run_times": ["relaxations with the learned potential PET-MAD, which propose the guest's sites, 3 runs (81 to 144 atoms): 55 to 153 s each on 16 vCPUs (AMD EPYC, Intel Xeon).", "r²SCAN relaxation, 17 runs (81 to 144 atoms): 20 to 1,055 s each on 8 vCPUs (AMD EPYC, AMD EPYC 9755, Intel Xeon).", "r²SCAN single point, with a search for lower electronic states, in the DFT code, 4 runs (81 atoms): 192 to 222 s each on 8 vCPUs (AMD EPYC).", "PBEsol stresses of the perfect crystal, for its lattice, in the DFT code (3 atoms): 22 s on 16 vCPUs (AMD EPYC).", "PBEsol single point, with a search for lower electronic states, in the DFT code, 4 runs (81 atoms): 87 to 172 s each on 8 vCPUs (AMD EPYC, Intel Xeon).", "RPBE stresses of the perfect crystal, for its lattice, in the DFT code (3 atoms): 25 s on 16 vCPUs (AMD EPYC).", "RPBE single point, with a search for lower electronic states, in the DFT code, 4 runs (81 atoms): 96 to 119 s each on 8 vCPUs (AMD EPYC).", "r²SCAN single point, with a search for lower electronic states, in the DFT code, 9 runs (144 atoms): 202 to 952 s each on 16 vCPUs (AMD EPYC, AMD EPYC 9755, Intel Xeon, Intel Xeon 6975P-C).", "PBEsol single point, with a search for lower electronic states, in the DFT code, 2 runs (144 atoms): 160 to 1,393 s each on 16 vCPUs (AMD EPYC).", "PBEsol single point, with a search for lower electronic states, in the DFT code, 2 runs (144 atoms): 21 to 45 s each on one H200.", "RPBE single point, with a search for lower electronic states, in the DFT code, 2 runs (144 atoms): 169 to 850 s each on 16 vCPUs (AMD EPYC, Intel Xeon).", "RPBE single point, with a search for lower electronic states, in the DFT code, 2 runs (144 atoms): 16 to 47 s each on one H200.", "r²SCAN single point, with a search for lower electronic states, in the DFT code (144 atoms): 60 s on one H200.", "r²SCAN single point, with a search for lower electronic states, in the DFT code, 3 runs (144 to 432 atoms): 42 to 64 s each on one H100.", "PBEsol single point, with a search for lower electronic states, in the DFT code, 3 runs (144 to 432 atoms): 29 to 45 s each on one H100.", "RPBE single point, with a search for lower electronic states, in the DFT code, 3 runs (144 to 432 atoms): 23 to 57 s each on one H100.", "r²SCAN relaxation (432 atoms): 15 s on one H100."]}